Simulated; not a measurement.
{"material": "PdSb₂ on SiGe(110)", "family": "metallic compounds on silicon and germanium", "design": {"semiconductor": "SiGe", "face": "(110)", "contact": "PdSb2"}, "name": "PdSb₂ on SiGe(110)", "semiconductor": "SiGe", "semiconductor_face": "(110)", "contact": "PdSb2", "contact_structure": "relaxed from COD 9012347", "contact_space_group": "Pa-3", "spin": "none, so any magnetic order is left out", "terminating_element": null, "segregated_element": null, "method": "Periodic cells of alternating semiconductor and contact, each with two interfaces and its own orientation of the contact, which takes the strain. The learned potential PET-MAD chose each cell's endings and arrangement. Our DFT code then relaxed all but the semiconductor's middle in r²SCAN (PAW, 480 eV). A barrier joins r²SCAN's Fermi level to the bulk's HSE06 band edges through the electrostatic potential in that middle, with spin–orbit coupling in the valence edge. It and the interface energy are means of the cell's two interfaces. The interface energy is against the bulk semiconductor and the strained contact, whose strain energy is the learned potential's, at the chemical potentials given, which are in the middle of any range that is left free, and against the pure element for any added atoms. That with no reservoir has each cell at the potentials that favour it least, of those that the two crystals allow. A relaxation has settled once its forces are under 0.12 eV/Å and the next step promises under 0.03 eV, or once they are under 0.35 eV/Å and two steps have gained under 0.03 eV.", "check_against_measurements": {"summary": "This method failed its comparison with measurements on such contacts. Against published barriers of 12 compound contacts on Si and Ge, half of them sputtered nitrides and most with one reading, it was 0.30 eV off (root mean square). The difference between two contacts was 0.36 eV off, which is worse than the 0.26 eV of predicting none, and had the right sign in only 7 of 18 pairs that differ by 0.2 eV or more. Three of the nitrides, including the worst miss, had an amorphous layer at the interface, which the calculation lacks, but it fails without them too. SiGe and interface energies are unchecked. So these values are this method's, and aren't known to be a real contact's.", "properties": {}}, "notes": ["with one cell, the barrier is that of the arrangement found, and another search could give a different one", "every interface is clean and at 0 K; the search lets the outer 3 to 4 Å of each crystal mix, which for a reactive metal can take up most or all of the contact, as that may be only 11 Å thick", "the search is short and can miss the lowest arrangement, and the barriers have no image lowering or band bending", "the k-mesh is shifted to leave out the zone's centre, so states at a band's very edge aren't sampled; a negative barrier means that the Fermi level lies in the band, and its size is rough", "VASP supplied the band edges' small steps from the k-mesh to the true extrema, and the spin–orbit shift", "SiGe is an ordered crystal, which stands for the alloy with equal parts"], "electron_barrier_eV": 0.83, "hole_barrier_eV": 0.2, "hse06_band_gap_eV": 1.03, "interface_energy_J_per_m2": 0.61, "interface_energy_with_no_reservoir_J_per_m2": 0.75, "values_are": "means over the cells", "cells_without_a_result": 0, "barrier_standard_error_eV": 0.14, "barrier_standard_error_is": "from the 0.14 eV by which such a contact's cells usually scatter", "chemical_potentials_against_the_elements_eV": {"Si": 0.01, "Ge": 0.01, "Pd": -0.53, "Sb": -0.26}, "cells": [{"contact_face": "(110)", "contact_strains_percent": [4.1, 4.1], "area_angstrom2": 65.2, "formula": "Ge42Pd15Sb26Si42", "electron_barrier_eV": 0.83, "hole_barrier_eV": 0.2, "interface_energy_J_per_m2": 0.61, "k_mesh": [4, 4, 1], "largest_force_eV_per_angstrom": 0.047, "relaxation_settled": true, "thickest_mixed_layer_angstrom": 0.0, "contact_atoms": 41, "contact_atoms_over_3.6_angstrom_from_the_semiconductors": 27, "structure_from_the_learned_potential": {"lattice_angstrom": [[3.921, 5.545, 0.0], [-7.841, 5.545, 0.0], [-3.335, 1.097, 42.437]], "species": ["Sb", "Pd", "Sb", "Pd", "Sb", "Sb", "Sb", "Sb", "Pd", "Pd", "Sb", "Pd", "Si", "Ge", "Si", "Ge", "Si", "Ge", "Ge", "Ge", "Si", "Si", "Si", "Ge", "Si", "Si", "Ge", "Si", "Ge", "Ge", "Si", "Si", "Si", "Ge", "Ge", "Ge", "Si", "Si", "Si", "Ge", "Ge", "Ge", "Si", "Si", "Si", "Ge", "Ge", "Ge", "Si", "Si", "Si", "Ge", "Ge", "Ge", "Si", "Si", "Si", "Ge", "Ge", "Ge", "Si", "Si", "Si", "Ge", "Ge", "Ge", "Si", "Si", "Si", "Ge", "Ge", "Ge", "Ge", "Ge", "Si", "Ge", "Si", "Si", "Ge", "Si", "Si", "Ge", "Ge", "Si", "Si", "Ge", "Ge", "Si", "Si", "Ge", "Ge", "Si", "Si", "Ge", "Ge", "Si", "Pd", "Sb", "Pd", "Sb", "Sb", "Sb", "Sb", "Pd", "Sb", "Pd", "Sb", "Sb", "Sb", "Pd", "Pd", "Sb", "Sb", "Sb", "Sb", "Pd", "Pd", "Sb", "Sb", "Sb", "Sb", "Pd", "Pd", "Sb", "Sb"], "cartesian_positions_angstrom": [[-2.744, 2.178, -16.975], [-4.136, 4.379, -16.04], [-4.821, 9.789, -15.762], [-0.442, 1.599, -15.727], [0.089, 4.303, -15.726], [-1.5, 7.886, -15.083], [-6.276, 6.878, -13.962], [-3.284, 5.482, -13.772], [-0.52, 5.918, -13.571], [-3.912, 8.113, -13.54], [2.079, 6.562, -13.473], [-5.846, 4.379, -13.23], [-1.658, 7.696, -12.186], [-4.177, 10.267, -12.152], [1.968, 2.857, -11.875], [0.01, 4.279, -11.81], [-1.857, 2.796, -11.61], [-3.912, 3.984, -11.614], [-5.862, 6.983, -9.888], [-1.964, 6.884, -9.887], [-3.91, 11.131, -9.886], [-3.945, 5.524, -9.794], [0.015, 5.53, -9.762], [1.969, 6.931, -9.693], [-1.964, 8.302, -7.921], [-5.865, 8.318, -7.881], [-3.901, 9.712, -7.919], [-1.958, 2.793, -7.78], [-3.932, 4.161, -7.82], [0.014, 4.155, -7.809], [-3.928, 5.552, -5.871], [-7.828, 5.532, -5.913], [0.0, 5.553, -5.868], [-1.964, 6.941, -5.913], [-5.877, 6.943, -5.899], [1.97, 6.92, -5.86], [-1.96, 8.317, -3.921], [-5.881, 8.317, -3.921], [-1.96, 2.772, -3.921], [-3.921, 4.158, -3.921], [-3.921, 9.703, -3.921], [0.0, 4.158, -3.921], [-3.921, 5.545, -1.96], [0.0, 0.0, -1.96], [0.0, 5.545, -1.96], [-1.96, 6.931, -1.96], [-5.881, 6.931, -1.96], [1.96, 6.931, -1.96], [-1.96, 8.317, 0.0], [-5.881, 8.317, 0.0], [-1.96, 2.772, 0.0], [-3.921, 4.158, 0.0], [-3.921, 9.703, 0.0], [0.0, 4.158, 0.0], [-3.921, 5.545, 1.96], [-7.841, 5.545, 1.96], [0.0, 5.545, 1.96], [-1.96, 6.931, 1.96], [-5.881, 6.931, 1.96], [1.96, 6.931, 1.96], [-1.96, 8.317, 3.921], [1.96, 2.772, 3.921], [-1.96, 2.772, 3.921], [-3.921, 4.158, 3.921], [-3.921, 9.703, 3.921], [0.0, 4.158, 3.921], [-3.928, 5.533, 5.911], [-7.841, 5.547, 5.881], [-0.004, 5.542, 5.877], [-1.965, 6.928, 5.89], [-5.877, 6.934, 5.895], [1.955, 6.926, 5.864], [-0.005, 4.147, 7.828], [-3.916, 9.706, 7.843], [-1.97, 2.77, 7.81], [-3.934, 4.158, 7.903], [-1.973, 8.305, 7.864], [-5.876, 8.313, 7.87], [1.958, 6.903, 9.734], [-0.021, 5.549, 9.77], [-3.902, 11.086, 9.807], [-1.981, 6.923, 9.836], [-5.874, 6.949, 9.866], [-3.942, 5.53, 9.912], [-1.979, 2.766, 11.653], [-0.037, 4.186, 11.722], [-3.881, 9.72, 11.784], [1.949, 2.852, 11.804], [-1.976, 8.24, 11.852], [-3.943, 4.114, 11.881], [1.898, 6.839, 13.511], [0.04, 0.127, 13.671], [0.034, 5.373, 13.818], [-1.908, 6.837, 13.843], [-6.113, 7.39, 13.988], [-3.709, 4.847, 14.216], [-4.017, 6.869, 15.357], [-1.985, 3.153, 15.382], [0.607, 3.796, 15.487], [-4.415, 9.738, 15.726], [-1.459, 8.743, 15.677], [-6.237, 7.276, 16.916], [-0.077, 5.493, 17.568], [-3.51, 2.674, 17.581], [-3.017, 5.499, 17.618], [-3.761, 10.944, 17.979], [-1.213, 2.042, 18.858], [-5.097, 8.904, 19.04], [-5.946, 5.381, 19.984], [-3.57, 6.799, 19.94], [0.26, 4.094, 19.931], [-1.176, 8.167, 19.826], [-2.18, 4.71, 21.013], [1.689, 6.132, 21.106], [0.769, 2.588, 22.141], [-7.577, 5.439, 22.16], [-3.657, 2.667, 22.156], [-4.162, 8.292, 22.138], [-5.091, 4.755, 23.205], [-1.203, 6.164, 23.305], [-2.207, 2.695, 24.467], [0.196, 4.06, 24.365], [-3.656, 6.79, 24.365], [2.573, 5.484, 24.351], [-6.169, 7.483, 25.244]]}, "structure_relaxed_in_r2scan": {"lattice_angstrom": [[3.921, 5.545, 0.0], [-7.841, 5.545, 0.0], [-3.294, 1.117, 42.421]], "species": ["Sb", "Pd", "Sb", "Pd", "Sb", "Sb", "Sb", "Sb", "Pd", "Pd", "Sb", "Pd", "Si", "Ge", "Si", "Ge", "Si", "Ge", "Ge", "Ge", "Si", "Si", "Si", "Ge", "Si", "Si", "Ge", "Si", "Ge", "Ge", "Si", "Si", "Si", "Ge", "Ge", "Ge", "Si", "Si", "Si", "Ge", "Ge", "Ge", "Si", "Si", "Si", "Ge", "Ge", "Ge", "Si", "Si", "Si", "Ge", "Ge", "Ge", "Si", "Si", "Si", "Ge", "Ge", "Ge", "Si", "Si", "Si", "Ge", "Ge", "Ge", "Si", "Si", "Si", "Ge", "Ge", "Ge", "Ge", "Ge", "Si", "Ge", "Si", "Si", "Ge", "Si", "Si", "Ge", "Ge", "Si", "Si", "Ge", "Ge", "Si", "Si", "Ge", "Ge", "Si", "Si", "Ge", "Ge", "Si", "Pd", "Sb", "Pd", "Sb", "Sb", "Sb", "Sb", "Pd", "Sb", "Pd", "Sb", "Sb", "Sb", "Pd", "Pd", "Sb", "Sb", "Sb", "Sb", "Pd", "Pd", "Sb", "Sb", "Sb", "Sb", "Pd", "Pd", "Sb", "Sb"], "cartesian_positions_angstrom": [[-2.749, 2.167, -16.93], [-4.143, 4.387, -16.024], [-4.801, 9.744, -15.763], [-0.412, 1.57, -15.72], [0.129, 4.278, -15.698], [-1.53, 7.904, -15.035], [-6.252, 6.848, -13.935], [-3.271, 5.477, -13.734], [-0.52, 5.932, -13.574], [-3.944, 8.123, -13.579], [2.067, 6.572, -13.463], [-5.839, 4.341, -13.192], [-1.601, 7.682, -12.154], [-4.181, 10.254, -12.126], [1.96, 2.855, -11.855], [0.009, 4.285, -11.793], [-1.856, 2.811, -11.594], [-3.907, 3.991, -11.566], [-5.865, 6.979, -9.875], [-1.952, 6.898, -9.865], [-3.909, 11.122, -9.861], [-3.934, 5.546, -9.763], [0.022, 5.526, -9.752], [1.969, 6.928, -9.69], [-1.957, 8.313, -7.901], [-5.868, 8.318, -7.871], [-3.905, 9.705, -7.901], [-1.96, 2.798, -7.782], [-3.93, 4.17, -7.808], [0.014, 4.154, -7.806], [-3.926, 5.553, -5.864], [-7.833, 5.537, -5.908], [0.001, 5.55, -5.867], [-1.96, 6.94, -5.907], [-5.877, 6.942, -5.896], [1.966, 6.925, -5.862], [-1.96, 8.317, -3.921], [-5.881, 8.317, -3.921], [-1.96, 2.772, -3.921], [-3.921, 4.158, -3.921], [-3.921, 9.703, -3.921], [0.0, 4.158, -3.921], [-3.921, 5.545, -1.96], [0.0, 0.0, -1.96], [0.0, 5.545, -1.96], [-1.96, 6.931, -1.96], [-5.881, 6.931, -1.96], [1.96, 6.931, -1.96], [-1.96, 8.317, 0.0], [-5.881, 8.317, 0.0], [-1.96, 2.772, 0.0], [-3.921, 4.158, 0.0], [-3.921, 9.703, 0.0], [0.0, 4.158, 0.0], [-3.921, 5.545, 1.96], [-7.841, 5.545, 1.96], [0.0, 5.545, 1.96], [-1.96, 6.931, 1.96], [-5.881, 6.931, 1.96], [1.96, 6.931, 1.96], [-1.96, 8.317, 3.921], [1.96, 2.772, 3.921], [-1.96, 2.772, 3.921], [-3.921, 4.158, 3.921], [-3.921, 9.703, 3.921], [0.0, 4.158, 3.921], [-3.926, 5.532, 5.907], [-7.842, 5.548, 5.878], [-0.004, 5.541, 5.874], [-1.965, 6.929, 5.888], [-5.878, 6.934, 5.891], [1.954, 6.928, 5.864], [-0.006, 4.151, 7.823], [-3.919, 9.707, 7.836], [-1.968, 2.768, 7.812], [-3.933, 4.156, 7.896], [-1.974, 8.307, 7.857], [-5.88, 8.317, 7.859], [1.958, 6.903, 9.733], [-0.021, 5.552, 9.76], [-3.907, 11.084, 9.794], [-1.982, 6.924, 9.821], [-5.88, 6.944, 9.843], [-3.942, 5.536, 9.89], [-1.983, 2.773, 11.643], [-0.041, 4.187, 11.709], [-3.888, 9.71, 11.762], [1.942, 2.84, 11.776], [-1.976, 8.243, 11.828], [-3.949, 4.128, 11.869], [1.875, 6.841, 13.494], [0.017, 0.13, 13.632], [0.008, 5.374, 13.795], [-1.922, 6.86, 13.838], [-6.154, 7.403, 13.968], [-3.727, 4.828, 14.209], [-4.037, 6.854, 15.341], [-2.005, 3.14, 15.378], [0.58, 3.8, 15.483], [-4.469, 9.755, 15.696], [-1.466, 8.757, 15.7], [-6.246, 7.263, 16.853], [-0.133, 5.508, 17.559], [-3.522, 2.68, 17.602], [-3.048, 5.534, 17.633], [-3.737, 10.914, 17.973], [-1.21, 2.035, 18.844], [-5.095, 8.831, 18.959], [-5.926, 5.398, 19.982], [-3.559, 6.828, 19.963], [0.267, 4.075, 19.903], [-1.179, 8.194, 19.85], [-2.159, 4.725, 21.028], [1.693, 6.136, 21.07], [0.805, 2.584, 22.094], [-7.551, 5.427, 22.161], [-3.634, 2.664, 22.151], [-4.148, 8.27, 22.2], [-5.063, 4.722, 23.227], [-1.165, 6.148, 23.275], [-2.15, 2.67, 24.443], [0.239, 4.043, 24.329], [-3.603, 6.786, 24.377], [2.612, 5.471, 24.345], [-6.107, 7.525, 25.31]]}}], "notes_on_the_results": {"notes": ["the search could add or remove atoms at the chemical potentials given, as if from a reservoir, and the interface energy includes what that gained; had the two crystals been their only source, with pure elements left over, the same cells would give 0.75 J/m², or less if those elements reacted in turn"]}, "run_times": ["structure search with the learned potential PET-MAD (125 atoms): 450 s on 16 vCPUs (AMD EPYC).", "r²SCAN relaxation in our DFT code (125 atoms): 225 s on 16 vCPUs (Intel Xeon).", "r²SCAN single point in our DFT code (125 atoms): 1,186 s on 16 vCPUs (Intel Xeon)."]}